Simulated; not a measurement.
{"formula": "C22H16O2", "space_group": "P1", "property": "relaxed structure and formation energy", "method": {"name": "r²SCAN+rVV10", "program": "dft", "known_error": "On molecular and organic crystals with hydrogen in our tests, none with a Hubbard U, it put 14 formation energies 0.1 eV per atom below their measured enthalpies, and made volumes 5% too small, on average. Its competing phases and elements may have used any of our builds. Put on one zero, their energies agreed within 0.13 meV per atom in nine of ten, but about one magnetic run in fifty ended in another state."}, "notes": ["The hull is built from a list of measured and predicted phases of these elements, in the same method. Most of those were relaxed by a learned potential and then loosely by DFT, which in a few left the potential's cell as it was.", "The formation energy leaves out zero-point energy, which matters with so much hydrogen.", "The cohesive energy is relative to free atoms, and not to free molecules.", "An organic compound can lie far above the hull and still keep, since its bonds change only over high barriers.", "The groups are judged by their atoms' distances, and leave out bonds to metals.", "A label such as C1 counts that element's sites, in the structure's order.", "The formation energy is relative to graphite, H₂ molecules and O₂ molecules.", "Our list of phases has no other structure of this formula, so none was compared.", "In a crystal of molecules, the gap in r²SCAN+rVV10 was typically 35 to 45% narrower than by G₀W₀ in our tests."], "structure": {"cell": {"a": 8.768, "b": 9.393, "c": 9.775, "alpha": 95.85, "beta": 105.53, "gamma": 99.35}, "sites": [["C", "1a", 0, 0, 0], ["C", "1a", 0.0148, 0.1541, 0.6824], ["C", "1a", 0.0356, 0.655, 0.3028], ["C", "1a", 0.0249, 0.0211, 0.2529], ["C", "1a", 0.062, 0.3417, 0.5401], ["C", "1a", 0.0965, 0.2137, 0.5905], ["C", "1a", 0.108, 0.4805, 0.0921], ["C", "1a", 0.1302, 0.737, 0.7394], ["C", "1a", 0.1411, 0.1032, 0.0276], ["C", "1a", 0.1761, 0.6991, 0.2642], ["C", "1a", 0.174, 0.7123, 0.8862], ["C", "1a", 0.1701, 0.1233, 0.2844], ["C", "1a", 0.2136, 0.6126, 0.1582], ["C", "1a", 0.2227, 0.1354, 0.5547], ["C", "1a", 0.2228, 0.1654, 0.1685], ["C", "1a", 0.2714, 0.1841, 0.4275], ["C", "1a", 0.3164, 0.6754, 0.9509], ["C", "1a", 0.3621, 0.6553, 0.1075], ["C", "1a", 0.3652, 0.141, 0.6855], ["C", "1a", 0.3779, 0.6722, 0.7218], ["C", "1a", 0.4081, 0.2836, 0.444], ["C", "1a", 0.4131, 0.254, 0.8015], ["C", "1a", 0.4286, 0.6605, 0.8685], ["C", "1a", 0.4483, 0.026, 0.6904], ["C", "1a", 0.4546, 0.3329, 0.3241], ["C", "1a", 0.4861, 0.927, 0.1616], ["C", "1a", 0.4822, 0.7879, 0.2001], ["C", "1a", 0.4754, 0.6546, 0.6328], ["C", "1a", 0.5393, 0.2499, 0.922], ["C", "1a", 0.5729, 0.0209, 0.8109], ["C", "1a", 0.5932, 0.0467, 0.2516], ["C", "1a", 0.5856, 0.6362, 0.9251], ["C", "1a", 0.5892, 0.7707, 0.3292], ["C", "1a", 0.6179, 0.1326, 0.9275], ["C", "1a", 0.6303, 0.6323, 0.6919], ["C", "1a", 0.6858, 0.6241, 0.8385], ["C", "1a", 0.6945, 1.0299, 0.3822], ["C", "1a", 0.6933, 0.8912, 0.4208], ["C", "1a", 0.8691, 0.3505, 0.6749], ["C", "1a", 0.904, 0.2231, 0.7262], ["C", "1a", 0.9307, 0.5243, 0.2356], ["C", "1a", 0.9468, 0.4087, 0.5807], ["C", "1a", 0.9404, 0.9606, 0.1127], ["C", "1a", 0.9683, 0.4367, 0.1302], ["H", "1a", 0.0379, 0.0515, 0.7171], ["H", "1a", 0.0873, 0.7276, 0.9442], ["H", "1a", 0.1229, 0.3896, 0.4678], ["H", "1a", 0.1352, 0.4123, 0.0087], ["H", "1a", 0.1653, 0.0194, 0.5236], ["H", "1a", 0.1902, 0.1369, 0.9428], ["H", "1a", 0.2562, 0.8023, 0.316], ["H", "1a", 0.3497, 0.3443, 0.7986], ["H", "1a", 0.4068, 0.9425, 0.0605], ["H", "1a", 0.4133, 0.9391, 0.5993], ["H", "1a", 0.424, 0.5624, 0.1161], ["H", "1a", 0.4297, 0.6625, 0.5199], ["H", "1a", 0.4897, 0.33, 0.5491], ["H", "1a", 0.5741, 0.3372, 1.0127], ["H", "1a", 0.5986, 0.1536, 0.2189], ["H", "1a", 0.5903, 0.6619, 0.3569], ["H", "1a", 0.6349, 0.9298, 0.8141], ["H", "1a", 0.6295, 0.6287, 0.0384], ["H", "1a", 0.7135, 0.1267, 0.0222], ["H", "1a", 0.7089, 0.6226, 0.6241], ["H", "1a", 0.7754, 0.1243, 0.452], ["H", "1a", 0.7751, 0.8763, 0.521], ["H", "1a", 0.807, 0.6067, 0.8848], ["H", "1a", 0.7798, 0.402, 0.7073], ["H", "1a", 0.8214, 0.49, 0.2657], ["H", "1a", 0.8419, 0.1766, 0.7981], ["H", "1a", 0.8288, 0.8816, 0.091], ["H", "1a", 0.8887, 0.3338, 0.0772], ["H", "1a", 0.9182, 0.5063, 0.538], ["H", "1a", 0.9367, 0.949, 0.8903], ["H", "1a", 0.9777, 0.9887, 0.339], ["H", "1a", 1.0087, 0.723, 0.3865], ["O", "1a", 0.0108, 0.7809, 0.6779], ["O", "1a", 0.2324, 0.706, 0.6599], ["O", "1a", 0.3577, 0.2694, 0.1887], ["O", "1a", 0.5728, 0.4241, 0.3298]], "relaxed_in": "r²SCAN+rVV10", "before_relaxation": {"source": "a measured one from the Crystallography Open Database", "space_group": "P1", "cell": {"a": 8.838, "b": 9.919, "c": 9.942, "alpha": 96.39, "beta": 105.39, "gamma": 98.99}, "sites": [["C", "1a", 0, 0, 0], ["C", "1a", 0.0004, 0.1458, 0.6681], ["C", "1a", 0.0155, 0.6415, 0.2774], ["C", "1a", 0.0216, 0.018, 0.2463], ["C", "1a", 0.0501, 0.3242, 0.5343], ["C", "1a", 0.0844, 0.2028, 0.5825], ["C", "1a", 0.1, 0.4703, 0.082], ["C", "1a", 0.1201, 0.724, 0.7283], ["C", "1a", 0.1358, 0.0981, 0.0281], ["C", "1a", 0.1546, 0.6837, 0.238], ["C", "1a", 0.1605, 0.6976, 0.8719], ["C", "1a", 0.1636, 0.1162, 0.281], ["C", "1a", 0.1955, 0.5982, 0.1384], ["C", "1a", 0.2127, 0.1312, 0.5492], ["C", "1a", 0.2154, 0.1557, 0.1659], ["C", "1a", 0.2624, 0.1772, 0.4236], ["C", "1a", 0.2992, 0.6623, 0.9358], ["C", "1a", 0.3433, 0.6408, 0.0893], ["C", "1a", 0.3528, 0.138, 0.6797], ["C", "1a", 0.3671, 0.6666, 0.7125], ["C", "1a", 0.3946, 0.2708, 0.4391], ["C", "1a", 0.4037, 0.2516, 0.7882], ["C", "1a", 0.413, 0.6514, 0.8528], ["C", "1a", 0.4275, 0.0276, 0.6936], ["C", "1a", 0.4407, 0.3169, 0.3207], ["C", "1a", 0.4609, 0.8982, 0.1575], ["C", "1a", 0.4618, 0.764, 0.1842], ["C", "1a", 0.4646, 0.6516, 0.6266], ["C", "1a", 0.5255, 0.251, 0.9093], ["C", "1a", 0.5499, 0.028, 0.8148], ["C", "1a", 0.5675, 0.0099, 0.25], ["C", "1a", 0.5672, 0.6272, 0.9108], ["C", "1a", 0.5727, 0.7419, 0.3049], ["C", "1a", 0.596, 0.1363, 0.9218], ["C", "1a", 0.6159, 0.6293, 0.6843], ["C", "1a", 0.6676, 0.6172, 0.8266], ["C", "1a", 0.6745, 0.9878, 0.3682], ["C", "1a", 0.6779, 0.8549, 0.3967], ["C", "1a", 0.8547, 0.3281, 0.6605], ["C", "1a", 0.888, 0.2088, 0.7079], ["C", "1a", 0.9215, 0.5133, 0.2189], ["C", "1a", 0.9341, 0.386, 0.5738], ["C", "1a", 0.9419, 0.9626, 0.1104], ["C", "1a", 0.9666, 0.4304, 0.1237], ["H", "1a", 0.0204, 0.0635, 0.6993], ["H", "1a", 0.0869, 0.7055, 0.9226], ["H", "1a", 0.1045, 0.3639, 0.4758], ["H", "1a", 0.126, 0.4113, 0.0159], ["H", "1a", 0.163, 0.0331, 0.5198], ["H", "1a", 0.1739, 0.1257, 0.9549], ["H", "1a", 0.2197, 0.7694, 0.2788], ["H", "1a", 0.3555, 0.3283, 0.7792], ["H", "1a", 0.3883, 0.9139, 0.0769], ["H", "1a", 0.3961, 0.9517, 0.6216], ["H", "1a", 0.3989, 0.5626, 0.0939], ["H", "1a", 0.4284, 0.6564, 0.5308], ["H", "1a", 0.4594, 0.3078, 0.5299], ["H", "1a", 0.5594, 0.327, 0.9812], ["H", "1a", 0.5655, 0.0993, 0.2309], ["H", "1a", 0.5765, 0.6526, 0.324], ["H", "1a", 0.601, 0.9528, 0.8225], ["H", "1a", 0.6016, 0.618, 0.0056], ["H", "1a", 0.6753, 0.1335, 0.004], ["H", "1a", 0.6842, 0.6223, 0.6282], ["H", "1a", 0.7454, 0.0623, 0.4299], ["H", "1a", 0.7509, 0.8406, 0.4779], ["H", "1a", 0.7704, 0.6022, 0.8651], ["H", "1a", 0.7779, 0.37, 0.6873], ["H", "1a", 0.829, 0.4837, 0.2438], ["H", "1a", 0.8342, 0.1702, 0.7673], ["H", "1a", 0.8469, 0.8985, 0.0905], ["H", "1a", 0.904, 0.3432, 0.0856], ["H", "1a", 0.9106, 0.4668, 0.5412], ["H", "1a", 0.9465, 0.9583, 0.9074], ["H", "1a", 0.981, 0.9901, 0.3183], ["H", "1a", 0.987, 0.6998, 0.3425], ["O", "1a", 0.0012, 0.7664, 0.6682], ["O", "1a", 0.222, 0.6994, 0.6495], ["O", "1a", 0.3508, 0.2566, 0.1881], ["O", "1a", 0.5581, 0.4052, 0.3293]]}}, "values": {"formation_energy_eV_per_atom": -0.072, "energy_above_hull_meV_per_atom": 185, "cohesive_energy_eV_per_atom": 5.39, "band_gap_eV": 3.17, "gap_is_direct": false, "least_direct_gap_eV": 3.19, "density_g_per_cm3": 1.37, "volume_Å3_per_atom": 9.45, "magnetic_order": "none", "covalent_groups_of_non_metals_per_formula_unit": {"C22H16O2": 1}, "dimensions_of_bonding": 0, "is_polar": true, "nearest_neighbours_Å": {"C–H": 1.08, "C–O": 1.22, "C–C": 1.36}, "neighbours": {"C1, C2, C3, C4, C5, C7, C9, C10, C11, C21, C22, C24, C26, C28, C29, C30, C31, C32, C33, C34, C35, C36, C37, C38, C39, C40, C41, C42, C43 and C44": "1 H at 1.08 to 1.09 Å and 2 C at 1.36 to 1.44 Å (C–C–C 119 to 123°)", "C6, C12, C13, C16, C17, C19, C23 and C27": "3 C at 1.36 to 1.52 Å", "C8 and C25": "2 O (1 at 1.22 and 1 at 1.38 Å) and 1 C at 1.44 Å", "C14 and C18": "1 H at 1.10 Å and 3 C at 1.51 to 1.52 Å", "C15 and C20": "1 O at 1.36 Å and 2 C at 1.39 to 1.40 Å", "H1, H2, H3, H4, H5, H6, H7, H8, H9, H10, H11, H12, H13, H14, H15, H16, H17, H18, H19, H20, H21, H22, H23, H24, H25, H26, H27, H28, H29, H30, H31 and H32": "1 C at 1.08 to 1.10 Å", "O1 and O4": "1 C at 1.22 Å", "O2 and O3": "2 C at 1.36 to 1.38 Å (122° apart)"}, "lowest_mixture_of_other_formulas": [{"formula": "C", "share_of_atoms": 0.475}, {"formula": "CH4", "space_group": "I-43m", "share_of_atoms": 0.375, "formation_energy_eV_per_atom": -0.258, "structure_is_from": "the Materials Project"}, {"formula": "H2O", "space_group": "R-3", "share_of_atoms": 0.15, "formation_energy_eV_per_atom": -1.067, "structure_is_from": "the Materials Project"}], "energy_above_that_mixture_meV_per_atom": 185}, "measured": ["Measured at 298 K: a = 8.838 Å, b = 9.919 Å, c = 9.942 Å, α = 96.39°, β = 105.39° and γ = 98.99° (Kise et al., The Journal of organic chemistry, 2016; COD 4037359). The relaxed volume is 7.7% smaller. In the measured cell, the relaxed fractional coordinates put every atom but H within 0.30 Å of its measured place, and every H within 0.53 Å. A measured place of H is often rough, above all where it was found with X-rays, which hardly see H and put it too near the atom that it is bonded to."], "notes_on_the_results": {"notes": ["DFT reaches this structure both by itself and after a learned potential has taken the relaxation's first steps. No distortion of lower symmetry was looked for, except any that an order of spins or orbitals brings, so the crystal may be unstable against one.", "Its volume ends 8% smaller than in the measured structure from which it began. The calculation leaves out thermal and zero-point expansion.", "The strongest bonds, judged by their lengths, form separate C₂₂H₁₆O₂ groups, and the shortest contact between those is H–H at 2.19 Å. Between atoms other than H it is C–O at 3.16 Å.", "No moments survive from a start with parallel spins.", "The band gap is indirect, from Γ to a point near k = (−0.47, 0.15, 0.22). The least direct gap lies at a point near k = (0.33, 0, −0.08). Here k is in the reciprocal axes of the conventional cell."]}, "run_times": {"relaxation_and_ground_state": ["The learned potential PET-MAD, first guess at the structure, which DFT may not use (80 atoms): 1.9 min on 4 vCPUs (AMD EPYC).", "r²SCAN+rVV10 single point, 2 runs (80 atoms, 18 k-points, spin-polarised): 47 to 77 s each on 16 vCPUs (Intel Xeon).", "r²SCAN+rVV10 relaxation, 4 runs (80 atoms): from 39 s (18 k-points, 2 steps) to 1.8 min (18 k-points, 11 steps) on 16 vCPUs (Intel Xeon), summing to 5.1 min.", "r²SCAN+rVV10 single point with band energies, 2 runs (80 atoms, 18 k-points): 86 s (bands at 77 k-points) and 2.1 min (bands at 67 k-points) on 16 vCPUs (Intel Xeon).", "Together these used 3.0 vCPU-hours."]}}